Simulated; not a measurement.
{"material": "amorphous W₅₉Cu₂₉Al₁₂", "nominal_atomic_percent": {"Al": 12.0, "Cu": 29.0, "W": 59.0}, "how_its_cells_were_made": "The learned potential PET-MAD-S 1.6 cooled 6 melts of about 100 atoms (starting temperature 2900 to 3300 K) at 32 to 98 K/ps, with its pressure corrected to DFT's, to 45% of their starting temperature, and then to 300 K in a few ps. VASP, in r²SCAN at one k-point, without spin, then relaxed each glass's atoms and volume at 0 K. So fast a quench leaves more disorder than a real glass has, and the composition may really crystallise or unmix.", "cell": "Number 1 of 5. One cell's values scatter about the glass's.", "atoms_in_the_cell": {"Al": 12, "Cu": 30, "W": 60}, "structure": {"method": "A learned potential's quench, relaxed in r²SCAN by VASP.", "cubic_cell_side_angstrom": 11.489, "positions_angstrom": {"Al": [[9.86, 11.28, 7.79], [4.73, 2.03, 10.13], [8.76, 11.29, 1.11], [9.46, 4.82, 6.75], [5.78, 10.73, 6.85], [4.34, 1.74, 2.76], [11.22, 9.94, 9.65], [8.28, 3.3, 1.67], [2.22, 8.26, 4.71], [9.74, 8.14, 5.95], [8.47, 9.65, 10.46], [5.54, 5.9, 3.97]], "Cu": [[7.66, 5.27, 4.93], [0.73, 2.3, 1.55], [6.78, 0.04, 10.97], [5.77, 2.47, 1.01], [10.52, 9.63, 0.53], [9.41, 0.43, 10.19], [0.95, 7.42, 8.89], [1.15, 3.1, 10.83], [2.18, 5.63, 10.05], [10.95, 11.01, 2.49], [8.24, 0.74, 3.54], [9.4, 8.88, 8.39], [7.47, 10.89, 8.67], [10.29, 6.72, 8.13], [9.98, 1.7, 2.1], [10.01, 7.57, 10.55], [6.82, 10.31, 4.6], [11.32, 8.44, 4.19], [1.86, 4.47, 1.13], [4.52, 3.66, 7.85], [2.84, 6.54, 0.89], [2.59, 3.12, 9.08], [9.01, 5.67, 0.68], [3.75, 7.27, 3.04], [3.12, 2.37, 0.75], [7.49, 5.84, 2.53], [7.99, 9.63, 6.61], [1.22, 9.08, 2.29], [2.4, 0.96, 10.2], [11.39, 0.59, 0.11]], "W": [[1.16, 6.23, 3.06], [10.19, 10.98, 5.13], [1.8, 2.84, 6.57], [0.58, 6.67, 6.23], [10.37, 2.23, 6.37], [2.21, 10.14, 8.75], [7.65, 6.83, 7.51], [2.51, 5.25, 7.5], [2.12, 0.26, 2.23], [5.4, 5.88, 6.62], [6.29, 11.06, 2.15], [1.2, 10.62, 4.39], [4.66, 10.87, 9.37], [0.95, 7.83, 0.0], [10.09, 3.03, 11.14], [6.23, 1.59, 8.01], [4.34, 0.01, 0.53], [5.34, 6.8, 0.86], [5.79, 9.0, 10.97], [9.17, 5.0, 9.66], [0.93, 0.36, 6.82], [9.25, 3.42, 4.22], [5.69, 8.46, 8.08], [8.98, 2.51, 8.49], [10.6, 7.3, 1.87], [9.94, 6.16, 4.15], [6.52, 3.09, 3.63], [0.46, 9.29, 6.84], [3.62, 1.08, 7.62], [4.15, 10.47, 3.56], [7.45, 7.03, 10.15], [3.23, 10.25, 6.26], [3.05, 7.77, 7.35], [4.86, 8.25, 5.32], [6.68, 4.76, 0.01], [6.78, 4.3, 8.82], [7.34, 7.67, 4.93], [8.95, 9.31, 3.29], [4.18, 4.45, 11.06], [3.33, 8.15, 10.16], [2.85, 1.14, 4.83], [4.99, 6.26, 9.32], [10.81, 4.33, 2.31], [3.0, 5.77, 5.03], [11.38, 5.39, 11.21], [7.59, 2.42, 10.62], [1.78, 10.27, 11.4], [5.59, 1.07, 5.02], [6.96, 3.43, 6.34], [7.98, 0.82, 6.21], [3.74, 9.14, 1.23], [2.1, 3.41, 3.49], [0.23, 4.38, 5.2], [6.15, 8.49, 2.76], [0.13, 1.65, 4.16], [0.08, 1.64, 8.94], [4.31, 3.46, 5.18], [4.3, 4.54, 2.19], [8.16, 8.22, 1.1], [0.08, 4.27, 8.42]]}}, "density": {"method": "The volume that VASP's r²SCAN gave after the learned potential's quench.", "known_error": "Against 31 measured amorphous metals it was 3% high on average, and its root-mean-square error in a change was 9%.", "g_per_cm3": 14.5}, "resistivity": {"method": "Calculated by the Kubo–Greenwood formula, in r²SCAN without spin, by our plane-wave PAW DFT code, at 500 eV on a shifted 3×3×3 mesh. The formula's delta function is broadened to a half-width of 0.1 eV at 1/e of its height. The conductivity is averaged over the axes. The structure is VASP's relaxed one, with no thermal motion, so the temperature enters only by the Fermi function. Spin–orbit coupling, localisation beyond the cell, and a real sample's impurities, voids and surfaces are left out.", "known_error": "It narrowly missed our bar on 93 measured amorphous metals with under 40% of Mn, Fe and Co. It was about 10% low on average, and the root-mean-square error of the logarithm was 26% (32% among films), against 53% for one constant. By a split made afterwards, the 71 that are based on transition metals give 21% against 28%, with 83% of clearly different pairs in the right order, where our bar is 85%. All ten that measure over 300 µΩ cm came out at 0.4 to 0.7 of that. Only one of the 93 held nitrogen, and none was a boride or phosphide of an early transition metal.", "cautions": ["Some of these results are doubtful; see the notes after them."], "at_300_k_microohm_cm": 171.0, "at_other_broadenings_microohm_cm": {"0.05 eV": 177.0, "0.2 eV": 166.0, "0.4 eV": 155.0}, "notes_on_the_results": {"cautions": ["In this cell, the program found no broadening at which the conductivity is level at 300 K.", "Among the checked alloys that were calculated at 100 to 200 µΩ cm, one constant did as well as this method (22%), so a small difference from another such alloy may not be real."]}}, "density_of_states": {"method": "Our sums over the same levels, in r²SCAN without spin, by our plane-wave PAW DFT code, each broadened by exp(−x²/s²) with s = 0.15 eV, and counting both spins.", "known_error": "It wasn't checked against measurements. A measured Sommerfeld coefficient is larger than the bare one, by the electrons' coupling to vibrations and spins.", "at_the_fermi_level_per_ev_and_atom": 0.53}, "run_times": ["r²SCAN ground state and Kubo–Greenwood sums in our DFT code (102 atoms): 303 s on 16 vCPUs (AMD EPYC)."]}